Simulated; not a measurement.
{"material": "amorphous Si₀.₉Tm₀.₁O₁.₉₅ on 4H-SiC", "family": "amorphous insulators on GaN and silicon carbide", "design": {"channel": "4H-SiC", "host": "Si", "guest": "Tm", "share": 0.1, "nitrogen": 0}, "what": "one cell of amorphous Si₀.₉Tm₀.₁O₁.₉₅", "formula": "Tm4O76Si35", "method": "Quenched from the melt with the learned potential PET-MAD, which also gave the vibrations, and relaxed with its cell in r²SCAN (our DFT code). The gap with vibrations is from one snapshot, so its difference from the gap at rest is noisy. A gap is at Γ. It passes over one filled level for every 20 anions, and up to as many empty ones that are spread over fewer than ten atoms. The optical permittivity is from r²SCAN in VASP.", "check_against_measurements": {"summary": "Barriers for holes were compared with 18 photoemission values from three groups, mostly of simple oxides on GaN. A change of insulator within one group's values was 0.63 eV off, against 1.03 eV for predicting no change, but among the metal oxides alone it was hardly better than predicting no change. Barriers for electrons failed the same check (1.6 eV off, no better than no change), and oxynitrides, the interface's own dipole and the other properties are unchecked.", "properties": {"barrier for holes": {"bar": "missed, with an error in a change of 0.63 eV, where 0.5 was allowed and predicting no change gives 1.03", "least_change_taken_as_resolved": "0.65 eV"}}, "failed": {"barrier for electrons": "an error in a change of 1.63 eV, against a bar of 0.50 and 1.60 for predicting no change"}}, "known_limit": "Against 12 measured cases on GaN and SiC, ten of this method's conduction edges were within about 0.8 eV, as often high as low. MgO's was about 3 eV too low, and that of an oxide of Al and Ti 1.5 eV too high. So a change in the barrier for electrons between insulators was no better than predicting none. Where our DFT code holds a lanthanide's 4f shell in the core, it uses pslibrary's PAW files with an added f projector. That projector was set by agreement with VASP, so a repeat in VASP isn't wholly independent.", "caveats": ["The learned potential treated Tm as Lu. DFT has Tm with its 4f shell in the core, so the edges leave out any 4f levels.", "By our own rule, a cell is partly crystallised if its cations' strongest Bragg peak is over half a perfect crystal's. Glassy ones have 0.15 to 0.4 of it, and some lie between.", "The hybrid's gaps of these glasses can miss those of real films by about 2 eV either way. Silica's is 9.9 eV against a measured 8.9 (Afanas'ev and Stesmans, 2000), and MgO's barriers on GaN are 2.3 eV for holes and 0.1 for electrons, against a measured 1.2 and 2.8 (Supardan and colleagues, 2019)."], "quench_ps": 13.8, "partly_crystallised": false, "density_g_cm3": 2.908, "optical_permittivity_zz": 2.304, "gap_ev": {"r2scan": 5.437, "hse06": 6.546, "dielectric_dependent_pbe0": 9.182, "dielectric_dependent_pbe0_with_vibrations": 8.789}, "cations": {"Si": {"anions_around": 4.0, "median_bond_angstrom": 1.621}, "Tm": {"anions_around": 5.5, "median_bond_angstrom": 2.212}}, "largest_force_left_ev_angstrom": 0.028, "structure_from_learned_potential": {"lattice_angstrom": [[11.837, 0.0, 0.0], [0.0, 11.837, 0.0], [0.0, 0.0, 11.837]], "sites_fractional": [["O", 0.1545, 0.9775, 0.8374], ["Si", 0.6122, 0.8804, 0.766], ["O", 0.3598, 0.1845, 0.1793], ["O", 0.0751, 0.9344, 0.0484], ["Si", 0.2895, 0.3486, 0.9403], ["O", 0.3506, 0.227, 0.9557], ["Tm", 0.8742, 0.9448, 0.0576], ["O", 0.7539, 0.5786, 0.7971], ["Si", 0.5086, 0.4731, 0.6218], ["O", 0.228, 0.2573, 0.3719], ["O", 0.5968, 0.4148, 0.5363], ["Si", 0.8209, 0.7043, 0.1019], ["O", 0.1471, 0.195, 0.1795], ["Si", 0.516, 0.7558, 0.3538], ["O", 0.9593, 0.9958, 0.232], ["O", 0.2674, 0.7558, 0.0973], ["Si", 0.9016, 0.6545, 0.4754], ["Si", 0.5886, 0.3692, 0.4056], ["O", 0.5156, 0.1694, 0.6265], ["Tm", 0.1113, 0.8981, 0.2319], ["O", 0.5252, 0.9042, 0.6647], ["O", 0.248, 0.3799, 0.8143], ["O", 0.6453, 0.7801, 0.3238], ["O", 0.9582, 0.6518, 0.7702], ["O", 0.5539, 0.5645, 0.9093], ["Si", 0.8624, 0.9617, 0.7414], ["O", 0.8943, 0.0523, 0.6465], ["O", 0.972, 0.8841, 0.7484], ["Si", 0.2288, 0.9035, 0.5064], ["O", 0.9026, 0.2639, 0.5948], ["O", 0.912, 0.4411, 0.7233], ["Si", 0.997, 0.6171, 0.2572], ["O", 0.4913, 0.6222, 0.3652], ["O", 0.9134, 0.1104, 0.4322], ["O", 0.6694, 0.1476, 0.9051], ["O", 0.0849, 0.1415, 0.9727], ["O", 0.7638, 0.3448, 0.1093], ["Si", 0.7714, 0.8308, 0.3299], ["Tm", 0.1922, 0.6147, 0.5564], ["O", 0.8566, 0.7793, 0.9974], ["O", 0.3035, 0.602, 0.259], ["Si", 0.3677, 0.6968, 0.1758], ["Si", 0.2239, 0.664, 0.9983], ["O", 0.1138, 0.684, 0.9244], ["Si", 0.8493, 0.2449, 0.1259], ["Si", 0.4128, 0.256, 0.643], ["O", 0.4305, 0.7915, 0.2499], ["O", 0.5642, 0.5719, 0.6917], ["O", 0.268, 0.477, 0.421], ["O", 0.9758, 0.2991, 0.1088], ["O", 0.0659, 0.2738, 0.7449], ["Si", 0.9343, 0.3079, 0.7202], ["O", 0.1819, 0.3642, 0.5829], ["O", 0.032, 0.6561, 0.5054], ["Si", 0.8048, 0.1514, 0.8969], ["Si", 0.1935, 0.3082, 0.7119], ["O", 0.1427, 0.9506, 0.608], ["O", 0.7098, 0.6292, 0.1118], ["O", 0.1857, 0.9395, 0.3824], ["O", 0.152, 0.7746, 0.734], ["Si", 0.4758, 0.9285, 0.5403], ["Si", 0.0935, 0.6623, 0.7883], ["O", 0.3835, 0.4386, 0.9821], ["Si", 0.212, 0.5099, 0.2029], ["Si", 0.1483, 0.0175, 0.9691], ["O", 0.3338, 0.6421, 0.9178], ["O", 0.2937, 0.2117, 0.6969], ["O", 0.5542, 0.0192, 0.4735], ["O", 0.411, 0.5365, 0.5461], ["O", 0.2743, 0.0335, 0.0271], ["O", 0.4567, 0.3733, 0.7025], ["O", 0.1563, 0.5646, 0.7211], ["O", 0.2685, 0.3871, 0.2056], ["Si", 0.8703, 0.0618, 0.3119], ["Si", 0.2557, 0.2539, 0.2372], ["O", 0.2519, 0.7695, 0.5152], ["O", 0.8533, 0.1501, 0.0254], ["O", 0.7413, 0.9043, 0.7217], ["O", 0.7724, 0.9676, 0.3404], ["O", 0.7226, 0.1419, 0.5525], ["Si", 0.0914, 0.2438, 0.0634], ["O", 0.5827, 0.2323, 0.4117], ["Si", 0.6102, 0.0385, 0.9735], ["Si", 0.8577, 0.1423, 0.5522], ["O", 0.8556, 0.2472, 0.816], ["Si", 0.6238, 0.6177, 0.8043], ["O", 0.3787, 0.2952, 0.5162], ["Si", 0.8644, 0.5695, 0.7162], ["O", 0.5722, 0.9561, 0.8706], ["O", 0.8564, 0.0254, 0.865], ["O", 0.9181, 0.6046, 0.1426], ["O", 0.0894, 0.5146, 0.2623], ["Si", 0.1076, 0.9032, 0.7304], ["O", 0.1709, 0.3407, 0.0102], ["O", 0.4511, 0.6216, 0.0981], ["Si", 0.4349, 0.565, 0.9731], ["O", 0.8286, 0.1718, 0.2405], ["O", 0.6877, 0.4221, 0.3363], ["O", 0.8273, 0.8025, 0.2058], ["O", 0.0562, 0.7367, 0.2612], ["Tm", 0.7669, 0.4905, 0.2021], ["O", 0.1978, 0.5536, 0.0748], ["O", 0.6091, 0.7515, 0.8072], ["Si", 0.4054, 0.5236, 0.4054], ["O", 0.8399, 0.7731, 0.4349], ["O", 0.897, 0.5823, 0.3514], ["Si", 0.2612, 0.3445, 0.4711], ["O", 0.3473, 0.9701, 0.5395], ["O", 0.466, 0.4128, 0.3545], ["O", 0.4961, 0.0798, 0.0378], ["Si", 0.3713, 0.1298, 0.0506], ["O", 0.4864, 0.8123, 0.471], ["O", 0.8336, 0.6025, 0.5846], ["Si", 0.5932, 0.1427, 0.5138], ["O", 0.7002, 0.9817, 0.0551]]}, "structure_after_r2scan": {"lattice_angstrom": [[11.754, -0.246, 0.316], [-0.246, 12.022, 0.056], [0.316, 0.056, 11.629]], "sites_fractional": [["O", 0.1398, 0.0028, 0.8245], ["Si", 0.602, 0.8634, 0.765], ["O", 0.3441, 0.2013, 0.1629], ["O", 0.0526, 0.9354, 0.035], ["Si", 0.2934, 0.3474, 0.9321], ["O", 0.3464, 0.2241, 0.9365], ["Tm", 0.854, 0.9465, 0.0615], ["O", 0.7825, 0.604, 0.8178], ["Si", 0.5469, 0.4353, 0.6456], ["O", 0.2384, 0.2594, 0.3727], ["O", 0.6346, 0.3712, 0.5609], ["Si", 0.8038, 0.7085, 0.1137], ["O", 0.1275, 0.208, 0.1892], ["Si", 0.5055, 0.7537, 0.3581], ["O", 0.9542, 0.0071, 0.2281], ["O", 0.2818, 0.7541, 0.08], ["Si", 0.8948, 0.6647, 0.476], ["Si", 0.6359, 0.3437, 0.4234], ["O", 0.5026, 0.1449, 0.629], ["Tm", 0.1082, 0.9182, 0.2194], ["O", 0.5104, 0.8922, 0.6716], ["O", 0.2493, 0.3845, 0.8077], ["O", 0.6378, 0.786, 0.3406], ["O", 0.9922, 0.6479, 0.7485], ["O", 0.5783, 0.5692, 0.9372], ["Si", 0.8556, 0.9616, 0.7412], ["O", 0.8959, 0.056, 0.648], ["O", 0.9639, 0.8856, 0.7441], ["Si", 0.2199, 0.9303, 0.4885], ["O", 0.9025, 0.2675, 0.5955], ["O", 0.908, 0.444, 0.7266], ["Si", 0.9873, 0.6348, 0.2505], ["O", 0.4795, 0.6209, 0.3672], ["O", 0.9117, 0.1207, 0.4305], ["O", 0.6535, 0.1269, 0.8954], ["O", 0.0679, 0.1474, 0.978], ["O", 0.7489, 0.3455, 0.1157], ["Si", 0.7658, 0.837, 0.3424], ["Tm", 0.1974, 0.6351, 0.4901], ["O", 0.8249, 0.7836, 0.0018], ["O", 0.27, 0.6202, 0.2633], ["Si", 0.36, 0.6963, 0.177], ["Si", 0.244, 0.6602, 0.9819], ["O", 0.1483, 0.6756, 0.8941], ["Si", 0.8326, 0.2475, 0.1264], ["Si", 0.4094, 0.2374, 0.6486], ["O", 0.4305, 0.7871, 0.2488], ["O", 0.6113, 0.5153, 0.7283], ["O", 0.317, 0.4674, 0.4278], ["O", 0.9618, 0.3044, 0.1031], ["O", 0.0575, 0.2825, 0.7518], ["Si", 0.9278, 0.313, 0.7223], ["O", 0.1874, 0.3573, 0.5803], ["O", 0.028, 0.665, 0.4873], ["Si", 0.7895, 0.146, 0.8954], ["Si", 0.1898, 0.3071, 0.7121], ["O", 0.1286, 0.9708, 0.5925], ["O", 0.6964, 0.6286, 0.1488], ["O", 0.1878, 0.9779, 0.3647], ["O", 0.1633, 0.8064, 0.7269], ["Si", 0.4651, 0.9191, 0.5459], ["Si", 0.1275, 0.6774, 0.7553], ["O", 0.392, 0.4311, 0.9778], ["Si", 0.1971, 0.5205, 0.1979], ["Si", 0.1282, 0.0275, 0.9613], ["O", 0.3629, 0.6325, 0.9119], ["O", 0.2802, 0.2052, 0.7003], ["O", 0.5609, 0.0009, 0.4785], ["O", 0.4744, 0.5145, 0.5652], ["O", 0.2488, 0.0415, 0.0298], ["O", 0.4664, 0.342, 0.7168], ["O", 0.198, 0.6032, 0.6666], ["O", 0.25, 0.4008, 0.212], ["Si", 0.8654, 0.0692, 0.3135], ["Si", 0.2436, 0.2659, 0.2337], ["O", 0.229, 0.7982, 0.4777], ["O", 0.8295, 0.1536, 0.0258], ["O", 0.7326, 0.9038, 0.7211], ["O", 0.7691, 0.9713, 0.351], ["O", 0.7202, 0.1331, 0.5687], ["Si", 0.0804, 0.2491, 0.0668], ["O", 0.5963, 0.2128, 0.4152], ["Si", 0.5913, 0.0216, 0.9739], ["Si", 0.8569, 0.1457, 0.5568], ["O", 0.8405, 0.2472, 0.8158], ["Si", 0.6458, 0.6095, 0.8179], ["O", 0.3909, 0.2867, 0.52], ["Si", 0.8807, 0.5756, 0.7199], ["O", 0.5614, 0.9245, 0.8819], ["O", 0.8475, 0.0247, 0.867], ["O", 0.9102, 0.6187, 0.1367], ["O", 0.0696, 0.5276, 0.2573], ["Si", 0.0998, 0.9206, 0.7205], ["O", 0.1745, 0.3381, 0.0114], ["O", 0.439, 0.6049, 0.1139], ["Si", 0.4476, 0.5568, 0.9831], ["O", 0.816, 0.1712, 0.2423], ["O", 0.7521, 0.3848, 0.3616], ["O", 0.8222, 0.809, 0.2138], ["O", 0.0533, 0.7522, 0.2505], ["Tm", 0.7689, 0.4862, 0.2158], ["O", 0.1978, 0.5557, 0.0643], ["O", 0.6039, 0.7302, 0.783], ["Si", 0.4551, 0.5038, 0.4299], ["O", 0.8328, 0.7817, 0.4467], ["O", 0.8813, 0.6008, 0.3488], ["Si", 0.2788, 0.3393, 0.4737], ["O", 0.3436, 0.9748, 0.5383], ["O", 0.5352, 0.4159, 0.3659], ["O", 0.4726, 0.0692, 0.0299], ["Si", 0.3563, 0.1334, 0.0401], ["O", 0.4614, 0.8026, 0.4781], ["O", 0.8345, 0.607, 0.5924], ["Si", 0.5949, 0.1241, 0.5205], ["O", 0.6773, 0.9792, 0.0635]]}, "run_times": ["r²SCAN and HSE06 on the channel's crystal in our DFT code (8 atoms): 8 s on 16 vCPUs (Intel Xeon).", "melt, quench and vibrations of the glass with PET-MAD, 6 runs (115 atoms): 1,721 to 2,718 s each on 4 vCPUs (AMD EPYC).", "r²SCAN relaxation of the glass in our DFT code, 6 runs (115 atoms): 211 to 540 s each on 16 vCPUs (Intel Xeon).", "levels of the glass in our DFT code, once with HSE06 and twice with dielectric-dependent PBE0, 6 runs (115 atoms): 293 to 575 s each on 16 vCPUs (Intel Xeon).", "melt and quench of the insulator on the channel with PET-MAD, 10 runs (286 atoms): 1,356 to 2,663 s each on 16 vCPUs (AMD EPYC).", "r²SCAN relaxation of the stack in our DFT code, 10 runs (382 atoms): 235 to 576 s each on 16 vCPUs (Intel Xeon)."]}